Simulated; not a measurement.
{"formula": "MgFe2O(PO4)2", "space_group": "Pnma", "property": "relaxed structure and formation energy", "method": {"name": "r²SCAN+U (U = 2.5 eV on Fe)", "program": "dft", "known_error": "On oxides and halides with a U in our tests, it missed measured formation enthalpies by 0.03 eV per atom and volumes by 1% on average. Its competing phases and elements may have used any of our builds. Put on one zero, their energies agreed within 0.13 meV per atom in nine of ten, but about one magnetic run in fifty ended in another state."}, "notes": ["A learned potential took the relaxation's first steps, and DFT finished it. No distortion of lower symmetry was looked for, except any that an order of spins or orbitals brings, so the crystal may be unstable against one.", "The hull is built from a list of measured and predicted phases of these elements, in the same method. Most of those were relaxed by a learned potential and then loosely by DFT, which in a few left the potential's cell as it was.", "The energies of the metals with a U, and of O₂, F₂ and Cl₂, each have a shift that is fitted to measured formation enthalpies.", "A label such as Fe1 counts that element's sites, in the structure's order.", "The formation energy is relative to hcp Mg, Fe's fitted energy, black P (measured enthalpies usually start from red P or else from white P, which lies higher) and O₂'s fitted energy.", "A non-collinear magnetic order, of which none was calculated, may be lower.", "In our tests on oxides, the gap in r²SCAN with a U missed measured ones by 0.5 eV on average, and was about as often too wide as too narrow.", "r²SCAN+U can choose the wrong magnetic order, or give one to a crystal that really has none."], "values": {"formation_energy_eV_per_atom": -2.331, "energy_above_hull_meV_per_atom": 41, "band_gap_eV": 2.3, "gap_is_direct": false, "least_direct_gap_eV": 2.32, "density_g_per_cm3": 3.57, "volume_Å3_per_atom": 11.37, "magnetic_order": "ferrimagnetic", "kind_of_order_is_decided_in_this_method": true, "net_moment_μB_per_formula_unit": 0.0, "dimensions_of_bonding": 3, "is_polar": false, "nearest_neighbours_Å": {"P–O": 1.5, "Fe–O": 1.9, "Mg–O": 2.04}, "neighbours": {"Mg": "7 O (5 at 2.04 to 2.22 and 2 at 2.78 to 2.80 Å) [2 more O at 3.29 Å]", "Fe1 and Fe2": "6 O at 1.90 to 2.12 Å [FeO₆ octahedron, uneven bonds, angles 71 to 112°]", "P1 and P2": "4 O at 1.50 to 1.56 Å", "O1": "1 P at 1.50 Å and 1 Fe at 1.91 Å (P–O–Fe 165°)", "O2": "3 Fe (1 at 1.90 and 2 at 1.97 Å)", "O3": "1 P at 1.53 Å, 1 Fe at 2.12 Å (P–O–Fe 92°) and 1 Mg at 2.78 Å", "O4, O6 and O7": "1 P at 1.53 to 1.56 Å, 1 Mg at 2.04 to 2.22 Å and 1 Fe at 1.99 to 2.12 Å", "O5": "1 P at 1.55 Å and 2 Fe at 2.05 Å"}, "shortest_distances_of_other_pairs_Å": {"Mg–P": 2.85, "Fe–Fe": 3.12, "Mg–Fe": 3.46}, "lowest_mixture_of_other_formulas": [{"formula": "FePO4", "space_group": "P-1", "share_of_atoms": 0.429, "formation_energy_eV_per_atom": -2.197, "structure_is_from": "the Materials Project"}, {"formula": "Mg2P2O7", "space_group": "P2_1/c", "share_of_atoms": 0.393, "formation_energy_eV_per_atom": -2.866, "structure_is_from": "the Materials Project"}, {"formula": "Fe2O3", "space_group": "R-3c", "share_of_atoms": 0.179, "formation_energy_eV_per_atom": -1.703, "structure_is_from": "the Materials Project"}], "energy_above_that_mixture_meV_per_atom": 41}, "structure": {"cell": {"a": 14.08, "b": 6.247, "c": 7.242}, "sites": [["Mg", "4c", 0.2234, 0.25, 0.0729], ["Fe", "4a", 0, 0, 0], ["Fe", "4c", 0.1187, 0.25, 0.6408], ["P", "4c", 0.3066, 0.25, 0.6159], ["P", "4c", 0.4239, 0.25, 0.1319], ["O", "4c", 0.0004, 0.25, 0.5119], ["O", "4c", 0.0537, 0.25, 0.8708], ["O", "4c", 0.2353, 0.25, 0.4559], ["O", "4c", 0.2468, 0.25, 0.7953], ["O", "4c", 0.4718, 0.25, 0.3248], ["O", "8d", 0.1342, 0.5398, 0.1098], ["O", "8d", 0.145, 0.5615, 0.618]], "relaxed_in": "r²SCAN+U (U = 2.5 eV on Fe)", "before_relaxation": {"source": "a calculated one from the Materials Project", "space_group": "Pnma", "cell": {"a": 14.235, "b": 6.315, "c": 7.382}, "sites": [["Mg", "4c", 0.2266, 0.25, 0.0772], ["Fe", "4a", 0, 0, 0], ["Fe", "4c", 0.1186, 0.25, 0.6424], ["P", "4c", 0.3048, 0.25, 0.6173], ["P", "4c", 0.4267, 0.25, 0.1363], ["O", "4c", 0.0027, 0.25, 0.5073], ["O", "4c", 0.0502, 0.25, 0.8704], ["O", "4c", 0.2322, 0.25, 0.4613], ["O", "4c", 0.2464, 0.25, 0.7967], ["O", "4c", 0.4753, 0.25, 0.3251], ["O", "8d", 0.1367, 0.54, 0.107], ["O", "8d", 0.1423, 0.5622, 0.6236]]}}, "notes_on_the_results": {"notes": ["Through its 7 O, Mg shares edges with 3 Fe and 1 P, and corners with 3 Fe and 4 P. Through its 6 O, Fe1 shares edges with 2 Mg and 2 Fe, and corners with 2 Fe (Fe–O–Fe 127°) and 4 P. Through its 6 O, Fe2 shares edges with 1 Mg and 1 P, and corners with 3 Mg, 2 Fe (Fe–O–Fe 127°) and 3 P. Through its 4 O, P1 shares an edge with 1 Fe, and corners with 4 Mg and 2 Fe. Through its 4 O, P2 shares an edge with 1 Mg, and corners with 5 Fe.", "The FePO₄ in the mixture lies 17 meV per atom below a measured form, which is in space group P3_121 (COD 1518115).", "No other structure of this formula was found to lie lower.", "Occupations of the d shells' natural orbitals, out of 1 for each spin, with U = 2.5 eV on Fe: Fe1, majority 1.00 × 2, 0.99 × 3 and minority 0.28, 0.20, 0.12, 0.07 × 2; Fe2, majority 1.00, 0.99 × 4 and minority 0.26, 0.21, 0.11, 0.10, 0.08.", "The band gap runs from the top of the valence bands at the zone-boundary point k = (0.5, 0, 0.5) in the spin of the positive moments to the bottom of the conduction bands at Γ in the other. The least direct gap within one spin lies at a point near k = (0.17, 0, 0). Here k is in the reciprocal axes of the conventional cell."]}, "run_times": {"relaxation_and_ground_state": ["The learned potential PET-OMat, first guess at the structure, which DFT may not use (56 atoms): 15 s on 4 vCPUs (AMD EPYC).", "r²SCAN+U single point, 39 runs (spin-polarised): from 11 s (56 atoms, 18 k-points, light settings) to 1.7 min (112 atoms, 32 k-points) on 16 vCPUs, summing to 16 min.", "r²SCAN+U single point (56 atoms, 18 k-points, light settings): 22 s on 4 vCPUs (AMD EPYC).", "r²SCAN+U relaxation, 3 runs (spin-polarised): from 36 s (56 atoms, 18 k-points, 7 steps) to 88 s (112 atoms, 8 k-points, 7 steps) on 16 vCPUs, summing to 2.8 min.", "r²SCAN+U single point with band energies, 2 runs (56 atoms, 64 k-points, spin-polarised): 51 s (bands at 22 k-points) and 79 s (bands at 37 k-points) on 16 vCPUs (AMD EPYC).", "Together these used 5.8 vCPU-hours."]}}